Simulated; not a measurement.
{"formula": "BiNi2Se2", "space_group": "P6_3/mmc", "property": "one free layer's structure and bands, and the energy to peel it off the crystal", "method": {"name": "r²SCAN+rVV10", "program": "dft", "known_error": "In our tests its exfoliation energies lay within the wide scatter of measurements for three crystals and 35% under the one measurement for a fourth, and of gapless layers only graphene has been compared, whose work function it put 0.3 eV too low."}, "notes": ["The layer's values leave out spin–orbit coupling.", "The shortest contact between the crystal's layers is Se–Se.", "The layer was relaxed with about 14 Å of vacuum between its images, keeping its symmetry, and wasn't tested for distortions or unstable vibrations. Its cell is converged to about 0.3% by its stress, with any steps made between relaxations in fixed cells.", "The space group and the ground state are the bulk crystal's, as are the sizes of the errors in the later notes, though their warnings about the method hold for the layer too."], "structure": {"free_layer": {"layer_group_in_its_standard_setting": "p-6m2", "cell": {"a": 3.795, "b": 3.795, "gamma": 120.0}, "columns": ["element", "x", "y", "height_Å"], "atoms": [["Bi", 0.3333, 0.6667, 0.0], ["Ni", 0.6667, 0.3333, -1.521], ["Ni", 0.6667, 0.3333, 1.521], ["Se", 0.0, 0.0, -2.451], ["Se", 0.0, 0.0, 2.451]], "relaxed_in": "r²SCAN+rVV10"}, "bulk_crystal": {"cell": {"a": 3.805, "c": 15.207}, "sites": [["Bi", "2c", "1/3", "2/3", 0.25], ["Ni", "4e", 0, 0, 0.1511], ["Se", "4f", "1/3", "2/3", 0.5894]], "relaxed_in": "r²SCAN+rVV10", "starting_structure": "a calculated one from the Alexandria database"}}, "values": {"exfoliation_energy_meV_per_Å2": 30.7, "exfoliation_energy_meV_per_atom": 77, "layer_band_gap_eV": 0.0, "layer_states_at_fermi_level_per_eV_per_atom": 0.45, "layer_work_function_eV": 5.46, "layer_magnetic_order": "none", "layer_thickness_between_outermost_nuclei_Å": 4.9, "layer_strain_when_freed_percent": -0.3, "layer_spacing_in_the_crystal_Å": 7.6, "shortest_contact_between_layers_Å": 3.5}, "ground_state": {"method": "r²SCAN+rVV10", "program": "dft", "energy_above_hull_meV_per_atom": 111, "magnetic_order": "none"}, "run_times": {"this_property": ["r²SCAN+rVV10 single point, 5 runs (10 atoms, 1,125 k-points): 14 s to 1.8 min each on 16 vCPUs (Intel Xeon), summing to 4.7 min.", "r²SCAN+rVV10 single point, 4 runs (5 atoms, 225 k-points, cell with vacuum): from 14 s to 34 s (spin-polarised) on 4 vCPUs (Intel Xeon), summing to 92 s.", "r²SCAN+rVV10 relaxation in a fixed cell, 3 runs (5 atoms, 225 k-points, cell with vacuum): from 15 s (4 steps) to 22 s (5 steps) on 4 vCPUs (Intel Xeon), summing to 55 s.", "r²SCAN+rVV10 single point with band energies (5 atoms, 225 k-points, bands at 114 k-points, cell with vacuum): 14 s on 16 vCPUs (Intel Xeon).", "Together these used 89 vCPU-minutes."]}}